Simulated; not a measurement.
{"formula": "La2NCl3", "space_group": "Ibam", "property": "electric field gradients and quadrupole couplings", "method": {"name": "r²SCAN", "program": "dft", "known_error": "In our tests on 74 crystals, 83 quadrupole couplings of various elements lay typically 10% from the measured ones, and within 25% four times in five, though small ones can be far off."}, "notes": ["The gradients are for atoms at rest. Vzz is the tensor's principal value of largest size. A coupling is the size of eQVzz/h, for the isotope's tabulated quadrupole moment Q (Stone, IAEA, INDC(NDS)-0833, 2021). A site's number counts its element's sites in the structure's order.", "The remaining notes are on the crystal's structure and ground state.", "The gap of a halide in r²SCAN is typically 25 to 35% too narrow, by our tests."], "caution": "Some of these results are doubtful; see the notes after them.", "structure": {"cell": {"a": 6.946, "b": 13.829, "c": 6.171}, "sites": [["La", "8j", 0.177, 0.0937, 0], ["N", "4a", 0, 0, 0.25], ["Cl", "4b", 0.5, 0, 0.25], ["Cl", "8j", 0.1886, 0.8031, 0]], "relaxed_in": "r²SCAN", "starting_structure": "a calculated one from the Materials Project"}, "values": {"sites": {"La": {"Vzz_1e21_V_per_m2": -10.9, "asymmetry": 0.61, "isotope": "139La", "quadrupole_coupling_size_MHz": 54.2, "highest_NQR_line_MHz": 11.2}, "N": {"Vzz_1e21_V_per_m2": -0.68, "asymmetry": 0.07, "isotope": "14N", "quadrupole_coupling_size_MHz": 0.335, "highest_NQR_line_MHz": 0.257}, "Cl1": {"Vzz_1e21_V_per_m2": -5.22, "asymmetry": 0.87, "Vzz_axis": "along c (towards a neighbouring Cl)", "isotope": "35Cl", "quadrupole_coupling_size_MHz": 10.3, "highest_NQR_line_MHz": 5.77}, "Cl2": {"Vzz_1e21_V_per_m2": -2.56, "asymmetry": 0.77, "Vzz_axis": "at 71° to its shortest bond (to La)", "isotope": "35Cl", "quadrupole_coupling_size_MHz": 5.06, "highest_NQR_line_MHz": 2.77}}}, "ground_state": {"method": "r²SCAN", "program": "dft", "energy_above_hull_meV_per_atom": 0, "magnetic_order": "none"}, "notes_on_the_results": {"notes": ["By Löwdin's projections, Cl1's p orbital along the axis of Vzz holds 1.85 electrons, and the two across it 1.80 each on average; Cl2's p orbital along the axis of Vzz holds 1.88 electrons, and the two across it 1.81 each on average. These counts move charge from anions to cations, so they compare only between sites with like neighbours, and to about 0.03 electron. In our tests an imbalance of under 0.2 electron followed the gradient poorly.", "Where the asymmetry is near 1, Vzz's sign and axis say little.", "The remaining notes are on the crystal's structure and ground state.", "Learned potentials relaxed some other structures of this formula and put them higher, and DFT didn't calculate them, so one may still be lower."]}, "run_times": {"this_property": ["r²SCAN single point with electric field gradients (12 atoms, 128 k-points): 15 s on 4 vCPUs (AMD EPYC).", "r²SCAN single point (12 atoms, 128 k-points): 22 s on 4 vCPUs (AMD EPYC).", "Together these used 2.5 vCPU-minutes."]}}